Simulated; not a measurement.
{"formula": "FePt5", "space_group": "Cmmm", "property": "relaxed structure and formation energy", "method": {"name": "r²SCAN", "program": "our DFT code", "known_error": "On magnetic metals in our tests, it missed measured formation enthalpies by 0.08 eV per atom and volumes by 2% on average. Its competing phases and elements may have used one too. Put on one zero, their energies agreed within 0.13 meV per atom in nine of ten, but about one magnetic run in fifty ended in another state."}, "notes": ["A learned potential took the relaxation's first steps, and DFT finished it. No distortion of lower symmetry was looked for, except any that an order of spins or orbitals brings, so the crystal may be unstable against one.", "The values with spin–orbit coupling rest on a further run, with no atom moved and the spins started along c. All the others leave it out. In our tests on six compounds, our DFT code and VASP differed by 0.01 eV per atom on average in the coupling's effect on the formation energy.", "The hull is built from a list of measured and predicted phases of these elements, in the same method. Most of those were relaxed by a learned potential and then loosely by DFT, which in a few left the potential's cell as it was.", "In our tests the cohesive energies of 22 transition metals missed by 0.4 eV per atom on average, and a compound carries its elements' errors in proportion.", "The states at the Fermi level are averaged over about 0.1 eV.", "A label such as Pt1 counts that element's sites, in the structure's order.", "The formation energy is relative to ferromagnetic bcc Fe and fcc Pt.", "Our list of phases has no other structure of this formula, so none was compared.", "r²SCAN puts the magnetic metals Cr, Fe and Co too low in energy beside many of their compounds, so one that has been made can seem unstable, most of all where that element is among its competing phases. In our tests, the formation energies of CoSb, Co₂P, Zr₂Co, HfCo₂, FeGe, FeSi and Cr₃Si lay about 0.1 to 0.2 eV per atom above measured ones, but those of Pt's alloys with Cr or Fe (CrPt₃, FePt, FePt₃ and Fe₃Pt) lay about as far below.", "r²SCAN can give a metal moments that are too large, or that the real one lacks, and can choose the wrong order."], "structure": {"cell": {"a": 3.888, "b": 11.696, "c": 3.931}, "sites": [["Fe", "2a", 0, 0, 0], ["Pt", "2c", 0.5, 0, 0.5], ["Pt", "4i", 0, 0.3404, 0], ["Pt", "4j", 0, 0.1646, 0.5]], "relaxed_in": "r²SCAN", "before_relaxation": {"source": "a calculated one from the Open Quantum Materials Database", "space_group": "Cmmm", "cell": {"a": 3.92, "b": 11.772, "c": 3.954}, "sites": [["Fe", "2a", 0, 0, 0], ["Pt", "2c", 0.5, 0, 0.5], ["Pt", "4i", 0, 0.3402, 0], ["Pt", "4j", 0, 0.1643, 0.5]]}}, "values": {"formation_energy_eV_per_atom": -0.223, "energy_above_hull_meV_per_atom": 0, "cohesive_energy_eV_per_atom": 5.73, "band_gap_eV": 0.0, "states_at_fermi_level_per_eV_per_atom": 0.71, "unenhanced_sommerfeld_coefficient_mJ_per_K2_per_mol_of_atoms": 1.68, "density_g_per_cm3": 19.16, "volume_Å3_per_atom": 14.9, "magnetic_order": "ferromagnetic", "kind_of_order_is_decided_in_this_method": true, "net_moment_μB_per_formula_unit": 5.24, "formation_energy_with_spin_orbit_eV_per_atom": -0.206, "band_gap_with_spin_orbit_eV": 0.0, "states_at_fermi_level_with_spin_orbit_per_eV_per_atom": 0.8, "dimensions_of_bonding": 3, "is_polar": false, "nearest_neighbours_Å": {"Fe–Pt": 2.69, "Pt–Pt": 2.71}, "neighbours": {"Fe": "12 Pt (4 at 2.69, 4 at 2.75 and 4 at 2.76 Å) [cuboctahedron]", "Pt1": "8 Pt (4 at 2.71 and 4 at 2.74 Å) and 4 Fe at 2.76 Å [cuboctahedron]", "Pt2": "2 Fe at 2.69 Å and 10 Pt at 2.71 to 2.87 Å [cuboctahedron]", "Pt3": "10 Pt at 2.74 to 2.84 Å and 2 Fe at 2.75 Å [cuboctahedron]"}, "shortest_distances_of_other_pairs_Å": {"Fe–Fe": 3.89}, "lowest_mixture_of_other_formulas": [{"formula": "FePt8", "space_group": "I4/mmm", "share_of_atoms": 0.6, "formation_energy_eV_per_atom": -0.168, "structure_is_from": "Alexandria"}, {"formula": "FePt3", "space_group": "Pm-3m", "share_of_atoms": 0.4, "formation_energy_eV_per_atom": -0.297, "structure_is_from": "the Materials Project"}], "energy_above_that_mixture_meV_per_atom": -3}, "notes_on_the_results": {"notes": ["The relaxed crystal is itself among the listed phases, one from OQMD."]}, "run_times": {"relaxation_and_ground_state": ["The learned potential PET-OMat, first guess at the structure, which DFT may not use (6 atoms): 7 s on 4 vCPUs (Intel Xeon).", "Our DFT code, r²SCAN single point, 16 runs: from 6 s (6 atoms, 324 k-points, light settings) to 1.8 min (24 atoms, 320 k-points, spin-polarised) on 4 vCPUs, summing to 7.6 min.", "Our DFT code, r²SCAN relaxation, 2 runs (6 atoms, spin-polarised, 4 steps): 18 s (400 k-points) and 36 s (1,280 k-points) on 4 vCPUs (AMD EPYC 9R45).", "Our DFT code, r²SCAN relaxation (12 atoms, 288 k-points, spin-polarised, 5 steps): 4 s on one H100 GPU.", "Our DFT code, r²SCAN relaxation, 2 runs (24 atoms, spin-polarised, 4 steps): 25 s (100 k-points) and 49 s (320 k-points) on 16 vCPUs (AMD EPYC).", "Our DFT code, r²SCAN single point (6 atoms, 324 k-points, spin-polarised, light settings): 30 s on 4 vCPUs (Intel Xeon 6975P-C).", "Our DFT code, r²SCAN single point with band energies (6 atoms, 1,280 k-points, bands at 375 k-points, spin-polarised): 22 s on 16 vCPUs (AMD EPYC).", "Our DFT code, r²SCAN single point with density of states (6 atoms, 288 k-points, 2,304-point k-mesh for the density of states, spin-polarised): 27 s on 4 vCPUs (Intel Xeon 6975P-C).", "Our DFT code, r²SCAN+SOC single point with density of states (6 atoms, 288 k-points, 2,304-point k-mesh for the density of states): 14 min on 4 vCPUs (Intel Xeon 6975P-C).", "Together these used 2.0 vCPU-hours and 4 s of an H100."]}}